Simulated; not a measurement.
{"formula": "LaYPdAg", "space_group": "F-43m", "property": "Bader charges", "method": {"name": "r²SCAN, with Bader's analysis of the density", "program": "our DFT code", "known_error": "In our tests on over 100 crystals, our DFT code's and VASP's mean charges of an element differed by 0.01 e in the median, and by about 0.3 e at most, in perchlorates, where our DFT code's match a calculation with all the electrons."}, "notes": ["A Bader charge is not an oxidation state: in a salt it's usually smaller, and in an alloy it also counts how the atoms share the space.", "Our own script averages the atoms' charges, and gives any maximum of the density on a bond between two like atoms of a non-metal or metalloid to those atoms.", "Electrons between the atoms, as in an electride, count as an atom's unless the density has a maximum there."], "structure": {"cell": {"a": 7.315}, "sites": [["La", "4a", 0, 0, 0], ["Y", "4b", 0.5, 0.5, 0.5], ["Pd", "4c", 0.25, 0.25, 0.25], ["Ag", "4d", 0.75, 0.75, 0.75]], "relaxed_in": "r²SCAN", "starting_structure": "a calculated one from the Alexandria database"}, "values": {"mean_charges_e": {"La": 1.36, "Y": 1.6, "Pd": -1.68, "Ag": -1.28}, "mean_basin_volumes_Å3": {"La": 22.6, "Y": 17.4, "Pd": 29.9, "Ag": 27.9}}, "ground_state": {"method": "r²SCAN", "program": "our DFT code", "energy_above_hull_meV_per_atom": 77, "magnetic_order": "none"}, "run_times": {"this_property": ["Our DFT code, r²SCAN single point with Bader charges (4 atoms, 13×13×13 k-mesh): 27 s on 4 vCPUs (Intel Xeon)."]}}